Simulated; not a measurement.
{"formula": "BaSrSiS4", "space_group": "P2_1/m", "property": "electronic permittivity and Born charges", "method": {"name": "HSE06 perturbation theory, with the ions held, on the structure from r²SCAN+rVV10", "program": "dft", "known_error": "In our tests of HSE06 on 19 crystals without moments, the electronic permittivity was typically 2% from the measured one, and at worst 35% too low."}, "notes": ["Those differ slightly, which adds to the error of any difference between the runs, and can by itself fail a check.", "The indices and the reflectance, at normal incidence, hold well below the gap and above the vibrations, and the polarisability is by Clausius and Mossotti's relation. A single permittivity is a mean over directions, and the single index and the reflectance follow from the mean electronic permittivity. The principal indices are listed lowest first, and the birefringence is their spread.", "Tensors have x along a and y in the plane of a and b, and a Born tensor is that of the atom at its site's listed position, with a row for each direction of the field. An element's sites are numbered in the structure's order.", "The structure's stability wasn't tested in HSE06.", "The remaining notes are on the crystal's structure and ground state.", "The gap in r²SCAN+rVV10 is typically 20 to 30% too narrow, by our tests."], "caution": "Some of these results are doubtful; see the notes after them.", "structure": {"cell": {"a": 6.552, "b": 6.684, "c": 8.597, "beta": 108.87}, "sites": [["Ba", "2e", 0.2116, 0.25, 0.4226], ["Sr", "2e", 0.283, 0.25, 0.9544], ["Si", "2e", 0.7088, 0.25, 0.7994], ["S", "2e", 0.8799, 0.25, 0.0546], ["S", "2e", 0.908, 0.25, 0.6467], ["S", "4f", 0.5006, 0.4998, 0.2562]], "relaxed_in": "r²SCAN+rVV10", "starting_structure": "a calculated one from the Alexandria database"}, "values": {"electronic_permittivity": 4.36, "refractive_index": 2.09, "principal_refractive_indices": [2.072, 2.088, 2.102], "birefringence": 0.03, "reflectance_below_the_gap": 0.124, "electronic_polarisability_Å3_per_formula_unit": 22.5, "electronic_permittivity_tensor": [[4.31, 0, -0.05], [0, 4.36, 0], [-0.05, 0, 4.39]], "born_charges_e": [{"site": "Ba", "mean": 2.84, "tensor": [[2.53, 0, 0.08], [0, 2.66, 0], [-0.11, 0, 3.33]]}, {"site": "Sr", "mean": 2.4, "tensor": [[2.69, 0, -0.25], [0, 2.38, 0], [-0.04, 0, 2.15]]}, {"site": "Si", "mean": 2.51, "tensor": [[2.53, 0, -0.07], [0, 2.38, 0], [-0.05, 0, 2.63]]}, {"site": "S1", "mean": -1.98, "tensor": [[-1.73, 0, -0.36], [0, -1.52, 0], [-0.46, 0, -2.67]]}, {"site": "S2", "mean": -2.04, "tensor": [[-2.49, 0, 0.65], [0, -1.64, 0], [0.7, 0, -1.98]]}, {"site": "S3", "mean": -1.87, "tensor": [[-1.76, 0.11, -0.03], [0.09, -2.13, 0.07], [-0.02, 0.04, -1.73]]}]}, "ground_state": {"method": "r²SCAN+rVV10", "program": "dft", "energy_above_hull_meV_per_atom": 0, "magnetic_order": "none"}, "notes_on_the_results": {"notes": ["The field's k-mesh was a little too coarse. So HSE06's response is corrected by two thirds of the change that r²SCAN shows from that mesh to a converged one, since HSE06's electronic permittivity changed by about that share in our tests. Uncorrected, the mean electronic permittivity is 4.29."]}, "run_times": {"this_property": ["HSE06 single point (14 atoms, 12 k-points): 12 s on 16 vCPUs (AMD EPYC).", "HSE06 DFPT permittivity and Born charges with their ground state (14 atoms, 12 k-points): 12 min on 16 vCPUs (AMD EPYC).", "r²SCAN DFPT permittivity and Born charges with their ground state (14 atoms, 12 k-points): 39 s on 16 vCPUs (AMD EPYC).", "r²SCAN DFPT permittivity and Born charges with their ground state (14 atoms, 24 k-points, 72-point k-mesh for the density and further k-points of its own for the field's response): 44 s on 16 vCPUs (AMD EPYC).", "Together these used 3.5 vCPU-hours."]}}